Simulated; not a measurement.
{"formula": "PbMoO4", "space_group": "I4_1/a", "property": "the band gap in LAK, TASK, mTASK or HLE17, semilocal stand-ins for a hybrid", "method": {"name": "a meta-GGA made for gaps, starting from the crystal as relaxed in r²SCAN", "program": "VASP 6.6.1", "settings": {"functional": "HLE17"}, "run_in": "HLE17", "in_general": "Each meta-GGA is self-consistent on the ground state's structure and magnetic order, without spin–orbit coupling. In our tests against measured gaps, mean errors for s–p semiconductors and wide-gap insulators were: TASK +0.1 and −0.5 eV, mTASK +0.4 and +0.5, LAK −0.2 and −2.4, HLE17 −0.3 and −1.7, and r²SCAN −0.6 and −2.5. All were low for oxides with empty d shells, and TASK averaged −0.7 in oxides and fluorides. VASP gives the levels, and our own scripts find the band edges. Any check in GPAW calls Libxc through a wrapper of our own for LAK and HLE17, and makes some of its PAW files afresh.", "caveats": ["HLE17's authors scaled its exchange and correlation empirically, partly to match semiconductors' measured band gaps, and this crystal may have been among those used."]}, "values": {"band_gap_in_HLE17_in_eV": 2.89, "excess_of_the_least_direct_gap_over_the_band_gap_in_HLE17_in_eV": 0.12}, "structure": {"origin_choice": 2, "cell": {"a": 5.455, "c": 12.067}, "sites": [["Pb", "4a", 0, 0.25, 0.125], ["Mo", "4b", 0, 0.25, 0.625], ["O", "16f", 0.1385, 0.0165, 0.7063]], "relaxed_in": "r²SCAN", "starting_structure": "a measured one from the Crystallography Open Database"}, "notes_on_the_results": {"notes": ["Band gap in HLE17, by VASP, on the structure that r²SCAN gave: 2.89 eV, indirect, from a point near k = (0.32, 0.41, 0) to a point near k = (0.48, 0.06, 0.02). The least direct gap is 3.01 eV, at a point near k = (0.47, 0.02, 0). Here k is in the reciprocal axes of the conventional cell.", "Band gap in r²SCAN itself, by our DFT code in the ground state: 2.99 eV, indirect, from a point near k = (0.34, 0.4, 0) to a point near k = (0.47, 0.03, 0.08)."]}, "run_times": {"this_calculation": ["VASP, HLE17 ground state and band-edge search (12 atoms, 75 k-points): 3.1 min on 16 vCPUs (AMD EPYC)."]}}